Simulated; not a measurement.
{"formula": "Ag3Cl4F", "space_group": "Cc", "property": "electric field gradients and quadrupole couplings", "method": {"name": "r²SCAN+rVV10", "program": "dft", "known_error": "In our tests on 74 crystals, none a known magnet or with a U, 83 quadrupole couplings lay typically 10% from the measured ones, but small ones can be far off, and in four salts with nearly degenerate d orbitals Fe's Mössbauer splittings were mostly 1.6 to 3 times too large."}, "notes": ["The gradients are for atoms at rest. Vzz is the tensor's principal value of largest size. A coupling is the size of eQVzz/h, for the isotope's tabulated quadrupole moment Q (Stone, IAEA, INDC(NDS)-0833, 2021). A site's number counts its element's sites in the structure's order.", "The gradients are those of the magnetic state, whose order, uneven filling of the orbitals or slight distortion can give a site a gradient or an asymmetry that the structure's symmetry forbids. Where it makes a site's atoms differ, the largest is given. An NQR line leaves out the hyperfine field of that order, which would split it.", "The remaining notes are on the crystal's structure and ground state.", "r²SCAN+rVV10 can choose the wrong magnetic order, or give one to a crystal that really has none."], "caution": "Some of these results are doubtful; see the notes after them.", "values": {"sites": {"Ag1": {"Vzz_1e21_V_per_m2": 4.12, "asymmetry": 0.43}, "Ag2": {"Vzz_1e21_V_per_m2": -7.02, "asymmetry": 0.31}, "Ag3": {"Vzz_1e21_V_per_m2": -7.07, "asymmetry": 0.59}, "Cl1": {"Vzz_1e21_V_per_m2": 9.4, "asymmetry": 0.94, "Vzz_axis": "at 30° to its shortest bond (to Ag)", "isotope": "35Cl", "quadrupole_coupling_size_MHz": 18.6, "highest_NQR_line_MHz": 10.6}, "Cl2": {"Vzz_1e21_V_per_m2": 12.4, "asymmetry": 0.76, "Vzz_axis": "towards a neighbouring Ag", "isotope": "35Cl", "quadrupole_coupling_size_MHz": 24.5, "highest_NQR_line_MHz": 13.4}, "Cl3": {"Vzz_1e21_V_per_m2": 15.9, "asymmetry": 0.3, "Vzz_axis": "towards a neighbouring Ag", "isotope": "35Cl", "quadrupole_coupling_size_MHz": 31.5, "highest_NQR_line_MHz": 16.0}, "Cl4": {"Vzz_1e21_V_per_m2": 20.4, "asymmetry": 0.77, "Vzz_axis": "at 21° to its shortest bond (to Ag)", "isotope": "35Cl", "quadrupole_coupling_size_MHz": 40.3, "highest_NQR_line_MHz": 22.0}, "F": {"Vzz_1e21_V_per_m2": -10.3, "asymmetry": 0.5}}}, "structure": {"cell": {"a": 12.121, "b": 6.288, "c": 10.022, "beta": 114.62}, "sites": [["Ag", "4a", 0, 0.0048, 0], ["Ag", "4a", 0.1519, 0.5084, 0.7367], ["Ag", "4a", 0.2533, 0.0155, 0.4331], ["Cl", "4a", 0.0489, 0.1742, 0.2787], ["Cl", "4a", 0.1524, 0.2893, 0.987], ["Cl", "4a", 0.2489, 0.205, 0.6869], ["Cl", "4a", 0.453, 0.1358, 0.0785], ["F", "4a", 0.3159, 0.3215, 0.381]], "relaxed_in": "r²SCAN+rVV10", "starting_structure": "a calculated one from the Alexandria database"}, "ground_state": {"method": "r²SCAN+rVV10", "program": "dft", "energy_above_hull_meV_per_atom": 43, "magnetic_order": "antiferromagnetic", "kind_of_order_is_decided_in_this_method": false}, "notes_on_the_results": {"notes": ["By Löwdin's projections, Cl2's p orbital along the axis of Vzz holds 1.70 electrons, and the two across it 1.90 each on average; Cl3's p orbital along the axis of Vzz holds 1.67 electrons, and the two across it 1.92 each on average; Cl4's p orbital along the axis of Vzz holds 1.60 electrons, and the two across it 1.91 each on average. These counts move charge from anions to cations, so they compare only between sites with like neighbours, and to about 0.03 electron. In our tests such counts followed large changes of a gradient, but not always those of about 10%.", "Where the asymmetry is near 1, Vzz's sign and axis say little.", "The remaining notes are on the crystal's structure and ground state.", "The crystal's relaxation moved far from the starting structure.", "Started from a learned potential's guess instead, DFT relaxes the crystal into another form, with space group Cc and 20.99 Å³ per atom, which is 14 meV per atom lower.", "Another structure of this formula, one from Alexandria in space group Cc too but with its atoms arranged differently, lies 14 meV per atom below the crystal.", "In r²SCAN+rVV10, a gap as narrow as this crystal's is often half the real one, or less."]}, "run_times": {"this_property": ["r²SCAN+rVV10 single point with electric field gradients (32 atoms, 120 k-points, spin-polarised): 3.6 min on 16 vCPUs (Intel Xeon).", "r²SCAN+rVV10 single point (32 atoms, 120 k-points, spin-polarised): 4.8 min on 16 vCPUs (Intel Xeon).", "Together these used 2.3 vCPU-hours."]}}